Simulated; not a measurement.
{"formula": "Ti5FeNi4", "space_group": "P4/mmm", "property": "plasma frequency and Fermi velocity", "method": {"name": "r²SCAN", "program": "The DFT code and BoltzTraP2 26.3.1", "known_error": "In our tests on 28 metals, its plasma frequencies missed the measured ones by 13% in the median and were mostly too high, most of all in the magnets Fe and FeSn, at 1.7 and 2.6 times the measured."}, "notes": ["BoltzTraP2 interpolated the bands from 3634 irreducible k-points. The sums over the Fermi surface are at 300 K, without spin–orbit coupling. The plasma frequency is Drude's, unscreened. All electrons are taken to have one mean free path λ, which isn't calculated. Correlations that make electrons heavier are left out.", "These are the figures of the magnetic order that is given, and can change much with that order.", "The remaining notes are on the crystal's structure and ground state.", "r²SCAN puts the magnetic metals Cr, Fe and Co too low in energy beside many of their compounds, so one that has been made can seem unstable, most of all where that element is among its competing phases.", "r²SCAN can give a metal moments that are too large, or that the real one lacks, and can choose the wrong order."], "caution": "The crystal's structure or ground state is in some doubt; see the notes after the results.", "values": {"plasma_frequency_eV": 4.01, "rms_fermi_velocity_1e5_m_per_s": 3.23, "resistivity_times_mean_free_path_1e-16_ohm_m2": 10.9, "lowest_plasma_frequency_eV": 1.64, "highest_plasma_frequency_eV": 4.77, "resistivity_times_mean_free_path_along_best_axis_1e-16_ohm_m2": 7.7, "resistivity_times_mean_free_path_along_worst_axis_1e-16_ohm_m2": 59.4}, "structure": {"cell": {"a": 2.926, "c": 15.609}, "sites": [["Ti", "1a", 0, 0, 0], ["Ti", "2g", 0, 0, 0.2023], ["Ti", "2g", 0, 0, 0.4048], ["Fe", "1d", 0.5, 0.5, 0.5], ["Ni", "2h", 0.5, 0.5, 0.0904], ["Ni", "2h", 0.5, 0.5, 0.3123]], "relaxed_in": "r²SCAN", "starting_structure": "a calculated one from the Alexandria database"}, "ground_state": {"method": "r²SCAN", "program": "dft", "energy_above_hull_meV_per_atom": 49, "magnetic_order": "antiferromagnetic", "kind_of_order_is_decided_in_this_method": false}, "notes_on_the_results": {"notes": ["The plasma frequency is 4.77 eV in the ab plane and 1.64 along c, with a root mean square of 4.01. On their own k-mesh, these sums have 0.79 states per eV and atom at the Fermi level.", "The resistivity times λ is 7.70 × 10⁻¹⁶ Ω m² in the ab plane and 59.4 along c, with a harmonic mean of 10.9.", "The remaining notes are on the crystal's structure and ground state.", "The magnetic order is undecided, since the lowest states are too close to rank with confidence."]}, "run_times": {"this_property": ["r²SCAN single point with band energies, 33 runs (20 atoms, 338 k-points, spin-polarised): from 43 s (bands at 45 k-points) to 1.9 min (bands at 280 k-points) on 16 vCPUs, summing to 46 min.", "BoltzTraP2, band interpolation and Boltzmann transport, 5 runs (20 atoms, 36 bands): from 7 s (234 irreducible k-points) to 28 s (1,380 irreducible k-points) on 4 vCPUs, summing to 62 s.", "BoltzTraP2, band interpolation and Boltzmann transport (20 atoms, 36 bands, 3,634 irreducible k-points): 1.8 min on 32 vCPUs (AMD EPYC).", "Together these used 13 vCPU-hours."]}}